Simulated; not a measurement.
{"formula": "Cs3Np2Br9", "space_group": "R-3c", "property": "relaxed structure and formation energy", "method": {"name": "r²SCAN+U (U = 1 eV on Np)", "program": "dft", "known_error": "On 18 oxides and halides of Np and Pu in our tests, each left out of the fit of its elements' energies, it missed measured formation enthalpies by 0.04 eV per atom on average, but, partly against estimated enthalpies, it put some halides 0.05 to 0.27 too low."}, "notes": ["A learned potential took the relaxation's first steps, and DFT finished it. No distortion of lower symmetry was looked for, except any that an order of spins or orbitals brings, so the crystal may be unstable against one.", "The values with spin–orbit coupling rest on a further run, with no atom moved and the spins started along c. All the others leave it out.", "The hull is built from a list of measured and predicted phases of these elements, in the same method. Most of those were relaxed by a learned potential and then loosely by DFT, which in a few left the potential's cell as it was.", "The energies of the metals with a U, and of O₂, F₂ and Cl₂, each have a shift that is fitted to measured formation enthalpies.", "In our tests on halides, partly against estimated enthalpies, the method favoured trivalent Np too much, by up to 0.25 eV per atom, which bears on the energy above the hull.", "A label such as Br1 counts that element's sites, in the structure's order.", "The formation energy is relative to bcc Cs, Np's fitted energy and solid Br₂.", "Our list of phases has no other structure of this formula, so none was compared.", "The moments on neptunium are the spins alone, without the orbital moment, which opposes the spin and is usually as large or larger. The real moments on neptunium, and their order, may be quite different, or they may vanish.", "Neptunium has no stable isotope, so this crystal is radioactive.", "The formation energy isn't corrected for spin–orbit coupling.", "In our tests on NpO₂ and PuO₂, the gap in r²SCAN+U was 0.9 to 1.4 eV too narrow (against the measured gaps in McCleskey et al., J. Appl. Phys. 113, 013515, 2013).", "r²SCAN+U can choose the wrong magnetic order, or give one to a crystal that really has none."], "caution": "Some of these results are doubtful; see the notes after them.", "structure": {"cell": {"a": 13.986, "c": 19.688}, "sites": [["Cs", "18e", 0.3351, 0, 0.25], ["Np", "12c", 0, 0, 0.1468], ["Br", "18e", 0.8424, 0, 0.25], ["Br", "36f", 0.0097, 0.1848, 0.4171]], "relaxed_in": "r²SCAN+U (U = 1 eV on Np)", "before_relaxation": {"source": "a calculated one from the Alexandria database", "space_group": "R-3c", "cell": {"a": 14.074, "c": 20.206}, "sites": [["Cs", "18e", 0.3403, 0, 0.25], ["Np", "12c", 0, 0, 0.1525], ["Br", "18e", 0.8432, 0, 0.25], ["Br", "36f", 0.0083, 0.1805, 0.4128]]}}, "values": {"formation_energy_eV_per_atom": -2.033, "energy_above_hull_meV_per_atom": 14, "band_gap_eV": 2.89, "gap_is_direct": true, "least_direct_gap_eV": 2.89, "density_g_per_cm3": 4.76, "volume_Å3_per_atom": 39.7, "magnetic_order": "antiferromagnetic", "kind_of_order_is_decided_in_this_method": true, "net_moment_μB_per_formula_unit": 0.0, "band_gap_with_spin_orbit_eV": 2.8, "dimensions_of_bonding": 3, "is_polar": false, "nearest_neighbours_Å": {"Np–Br": 2.82, "Cs–Br": 3.91}, "neighbours": {"Cs": "12 Br at 3.91 to 4.14 Å [CsBr₁₂ anticuboctahedron]", "Np": "6 Br (3 at 2.82 and 3 at 3.00 Å) [NpBr₆ octahedron, angles 79 to 102°]", "Br1": "2 Np at 3.00 Å (85° apart) and 4 Cs (2 at 4.06 and 2 at 4.09 Å)", "Br2": "1 Np at 2.82 Å and 4 Cs at 3.91 to 4.14 Å"}, "lowest_mixture_of_other_formulas": [{"formula": "Cs2NpBr5", "space_group": "Pnma", "share_of_atoms": 0.857, "formation_energy_eV_per_atom": -2.06, "structure_is_by_analogy": true}, {"formula": "NpBr3", "space_group": "P6_3/m", "share_of_atoms": 0.143, "formation_energy_eV_per_atom": -1.975, "structure_is_by_analogy": true}], "energy_above_that_mixture_meV_per_atom": 14}, "notes_on_the_results": {"notes": ["Through its 6 Br, Np shares a face with 1 Np. That count leaves out Cs.", "Occupations of the f shells' natural orbitals, out of 1 for each spin, with U = 1 eV on Np: Np, majority 1.00 × 3, 0.99, 0.04 × 2, 0.01 and minority 0.03 × 3, 0.01 × 3, 0.00. These 5f orbitals are found without spin–orbit coupling, which would mix them, so the real states are combinations of them.", "The electrons with a U may settle in several states, and this is the lowest that a search found in this cell.", "The band gap is direct, at Γ."]}, "run_times": {"relaxation_and_ground_state": ["The learned potential PET-OMat, first guess at the structure, which DFT may not use (28 atoms): 11 s on 4 vCPUs (AMD EPYC).", "r²SCAN+U single point, 8 runs (spin-polarised): from 33 s (56 atoms, 4 k-points, light settings) to 2.2 min (28 atoms, 3×3×3 k-mesh) on 16 vCPUs, summing to 9.3 min.", "r²SCAN+U single point, 8 runs (28 atoms, spin-polarised, light settings): from 63 s to 2.3 min (both of those: 9 k-points) on 4 vCPUs (Intel Xeon), summing to 13 min.", "r²SCAN+U search for the lowest filling of the orbitals, 2 runs (28 atoms, 4 k-points, spin-polarised, light settings): 58 s to 3.2 min each on 4 vCPUs (Intel Xeon).", "r²SCAN+U relaxation, 4 runs (28 atoms, spin-polarised): from 3.2 min (50 k-points, 2 steps) to 8.8 min (3×3×3 k-mesh, 7 steps) on 16 vCPUs, summing to 22 min.", "r²SCAN+U single point with band energies, 3 runs (28 atoms, spin-polarised): from 94 s (9 k-points, bands at 8 k-points) to 5.3 min (50 k-points, bands at 24 k-points) on 16 vCPUs (Intel Xeon), summing to 10 min.", "r²SCAN+U+SOC single point with band energies (28 atoms, 9 k-points, bands at 8 k-points): 13 min on 16 vCPUs (Intel Xeon).", "Together these used 16 vCPU-hours."]}}